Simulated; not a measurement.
{"formula": "Ca3NiAu", "space_group": "C2/m", "property": "electric field gradients and quadrupole couplings", "method": {"name": "r²SCAN", "program": "our DFT code", "known_error": "These runs use's own PAW data, which differ from the ground state's."}, "notes": ["The gradients are for atoms at rest. Vzz is the tensor's principal value of largest size. A coupling is the size of eQVzz/h, for the isotope's tabulated quadrupole moment Q (Stone, IAEA, INDC(NDS)-0833, 2021). A site's number counts its element's sites in the structure's order.", "Spin–orbit coupling is left out, which can move the gradients at and beside Au. In our tests it moved some heavy elements' by next to nothing, and Bi's in Bi₂Se₃ by over half."], "caution": "Some of these results are doubtful; see the notes after them.", "structure": {"cell": {"a": 15.811, "b": 4.023, "c": 8.306, "beta": 91.88}, "sites": [["Ca", "4i", 0.0548, 0, 0.1853], ["Ca", "4i", 0.242, 0, 0.8109], ["Ca", "4i", 0.3923, 0, 0.4372], ["Ni", "4i", 0.2209, 0, 0.4523], ["Au", "4i", 0.4029, 0, 0.073]], "relaxed_in": "r²SCAN", "starting_structure": "a calculated one from the Alexandria database"}, "values": {"sites": {"Ca1": {"Vzz_1e21_V_per_m2": -0.55, "asymmetry": 0.64, "isotope": "43Ca", "quadrupole_coupling_size_MHz": 0.541, "highest_NQR_line_MHz": 0.111}, "Ca2": {"Vzz_1e21_V_per_m2": -1.45, "asymmetry": 0.81, "isotope": "43Ca", "quadrupole_coupling_size_MHz": 1.43, "highest_NQR_line_MHz": 0.285}, "Ca3": {"Vzz_1e21_V_per_m2": -1.95, "asymmetry": 0.71, "isotope": "43Ca", "quadrupole_coupling_size_MHz": 1.92, "highest_NQR_line_MHz": 0.389}, "Ni": {"Vzz_1e21_V_per_m2": 1.73, "asymmetry": 0.61, "isotope": "61Ni", "quadrupole_coupling_size_MHz": 6.76, "highest_NQR_line_MHz": 3.58}, "Au": {"Vzz_1e21_V_per_m2": -13.7, "asymmetry": 0.45, "Vzz_axis": "along a", "isotope": "197Au", "quadrupole_coupling_size_MHz": 181, "highest_NQR_line_MHz": 93.2}}}, "ground_state": {"method": "r²SCAN", "program": "our DFT code", "energy_above_hull_meV_per_atom": 61, "magnetic_order": "none"}, "notes_on_the_results": {"notes": ["By Löwdin's projections in our DFT code, Au's d orbitals hold 9.71 electrons, and dxy + dx²−y² − (dxz + dyz)/2 − dz² is 0.00, with z along the axis of Vzz. These counts move charge from anions to cations, so they compare only between sites with like neighbours, and to about 0.03 electron. A positive imbalance makes Vzz more positive, but uneven p orbitals, which aren't counted, often outweigh it.", "The gradient at Au is less sure than the known error says. Those of linear gold(I) were 11 to 38% too small, and those of square-planar gold(III) up to 1.9 mm/s off, most of all where the measured one is near zero.", "The gradient at Ni is less sure than the known error says. In our repeats of gradients over 0.3 × 10²¹ V/m² that passed our other checks, our DFT code's and VASP's sizes differed by over a quarter at 17 of 48 sites of Ni, against 4% of the sites of most other elements.", "At Ca1, Ca2, Ca3 and Ni, a coarser mesh of k-points may change the gradient by up to a quarter, or by 0.04 × 10²¹ V/m² where it is small.", "Where the asymmetry is near 1, Vzz's sign and axis say little."]}, "run_times": {"this_property": ["Our DFT code, r²SCAN single point with electric field gradients (10 atoms, 1,470 k-points): 42 s on 16 vCPUs (Intel Xeon).", "Our DFT code, r²SCAN single point with electric field gradients on a coarser k-mesh as a check (10 atoms, 768 k-points): 1.8 min on 4 vCPUs (Intel Xeon).", "Our DFT code, r²SCAN single point (10 atoms, 384 k-points): 23 s on 16 vCPUs (AMD EPYC).", "Together these used 25 vCPU-minutes."]}}